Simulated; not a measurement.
{"formula": "Rb2Tl3PuO6", "space_group": "C2/m", "property": "magnetic ground state among collinear orders", "method": {"name": "r²SCAN", "program": "dft", "known_error": "On compounds of Ce, Yb and the actinides in our tests, it told rightly whether a magnet has a net moment or is an antiferromagnet in 29 of 41, and gave moments to 30 of 43 that have no magnetic order."}, "notes": ["The moments are spins alone, and a site's is that within a sphere whose radius is about 0.4 of its atom's shortest bond.", "A label such as O1 counts that element's sites, in the structure's order.", "The values with spin–orbit coupling rest on a further run, with no atom moved and the spins started along c. All the others leave it out. A small change in an actinide's spin doesn't show that the coupling matters little.", "A partly filled 5f shell has several states in r²SCAN, and a calculation can end in one that is up to 0.1 eV per atom above the lowest, with another gap and another ranking of the magnetic orders.", "The moments on plutonium are the spins alone, without the orbital moment, which opposes the spin and is usually as large or larger. The real moments on plutonium, and their order, may be quite different, or they may vanish.", "r²SCAN puts the filled 5f levels of plutonium too high and the empty ones too low, so the real gap may be much wider than r²SCAN's, as it was by 1.5 to 2 eV in our tests of three dioxides.", "With spin–orbit coupling a gap in r²SCAN is usually too narrow, so it needn't be nearer the real one than the gap without."], "caution": "Some of these results are doubtful; see the notes after them.", "values": {"magnetic_order": "ferromagnetic", "kind_of_order_is_decided_in_this_method": false, "net_moment_μB_per_formula_unit": 1.0, "magnetisation_T": 0.048, "site_moments_μB": {"Pu": 1.12, "O1": -0.06, "O2": -0.06}, "with_spin_orbit": {"sizes_of_spin_moments_μB": {"Pu": 1.03}, "net_spin_moment_μB_per_formula_unit": 0.95}, "without_it_on_the_same_k_points": {"sizes_of_spin_moments_μB": {"Pu": 1.12}, "net_spin_moment_μB_per_formula_unit": 1.0}, "list_of_orders": [{"order": "spins opposed in all of the Pu–Pu pairs at 6.35 Å, none at 6.75 Å and none at 6.90 Å", "energy_meV_per_magnetic_atom": -0.3}, {"order": "spins opposed in none of the Pu–Pu pairs at 6.35 Å, none at 6.75 Å and all at 6.90 Å", "energy_meV_per_magnetic_atom": -0.3}, {"order": "spins opposed in none of the Pu–Pu pairs at 6.35 Å, all at 6.75 Å and half at 6.90 Å", "energy_meV_per_magnetic_atom": -0.2}, {"order": "spins opposed in all of the Pu–Pu pairs at 6.35 Å, none at 6.75 Å and all at 6.90 Å", "energy_meV_per_magnetic_atom": -0.2}, {"order": "parallel spins", "energy_meV_per_magnetic_atom": 0}]}, "structure": {"cell": {"a": 6.749, "b": 12.048, "c": 6.352, "beta": 108.84}, "sites": [["Rb", "4g", 0, 0.1717, 0], ["Tl", "2c", 0, 0, 0.5], ["Tl", "4h", 0, 0.3516, 0.5], ["Pu", "2b", 0, 0.5, 0], ["O", "4i", 0.3279, 0, 0.2379], ["O", "8j", 0.1839, 0.3863, 0.1761]], "relaxed_in": "r²SCAN", "starting_structure": "a calculated one from the Alexandria database"}, "ground_state": {"method": "r²SCAN", "program": "dft", "energy_above_hull_meV_per_atom": 25}, "notes_on_the_results": {"notes": ["By their coarse meshes of k-points, the list's energies can be several meV off.", "The lowest orders that were compared lie within 1 meV per magnetic atom of each other, so in this method the crystal would order only below about 10 K, if at all, unless other pairs of spins couple more strongly.", "The magnetic order is undecided, since the lowest states are too close to rank with confidence. One of them has opposed spins and no net moment, and the values are for another.", "No state is clearly lower than this one, of those found from seven collinear starts. The list's distances and energies, per Pu, are from rougher runs with fewer k-points, on the structure relaxed from parallel spins. With the full k-points, and relaxed only where that promised a gain, the best other state lies 0.3 meV per Pu lower. That is so slight that parallel spins are shown by convention. The gap depends on the order: in r²SCAN and on the same k-points, another state, with opposed spins and no net moment, has a gap that is 0.05 eV wider. The list leaves out further states, from −0.1 up."]}}